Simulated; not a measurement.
{"formula": "PbSnTe2", "space_group": "R3m", "property": "phonon spectrum", "method": {"name": "harmonic phonons by finite displacements in r²SCAN+rVV10", "program": "The DFT code for the forces and phonopy 4.13 for the interpolation, with our own scripts for the force constants and sums", "known_error": "In our tests of r²SCAN on insulators without moments, the highest optical frequency at Γ, without any longitudinal shift, was typically 1.3% from the measured one (91 crystals) and the entropy at 298 K 1.2% (62), with nine in ten within about 6 and 4%, but one soft polar mode was 30% too low."}, "notes": ["The force constants are from frozen waves at 8 distinct wavevectors, on a superlattice that is at least 17 Å across.", "The LO–TO splitting is from Born charges and ε∞ found by perturbation theory with r²SCAN.", "The optical frequencies at Γ are without the shift of the longitudinal modes.", "The sums over the modes are given whether or not the crystal survives to each temperature, and leave out anharmonicity and thermal expansion.", "An instability between the calculated wavevectors could be missed, as could a weak one to a uniform strain.", "The Debye temperature is that of a Debye spectrum with the same mean frequency, and can lie far from the usual one, which rests on the sound waves.", "The dispersion's lines are in the reciprocal axes of the conventional cell, and run from Γ up to the wave that doubles the primitive cell. A point with * is interpolated, which is least sure for the lowest branches, and can make a real mode imaginary. At ζ = 0 the longitudinal modes have their shift for that direction.", "Wavevectors q are in the reciprocal axes of the conventional cell.", "The vibrations are calculated without spin–orbit coupling, which can shift them with such heavy atoms.", "The remaining notes are on the crystal's structure and ground state.", "Without spin–orbit coupling, the gap in r²SCAN+rVV10 of a compound of Pb, Bi or Po can be far wider than the real one, as it is in PbTe and Bi₂Te₃.", "With spin–orbit coupling a gap in r²SCAN+rVV10 is usually too narrow, so it needn't be nearer the real one than the gap without."], "caution": "The crystal's structure or ground state is in some doubt; see the notes after the results.", "structure": {"cell": {"a": 4.42, "c": 24.235}, "sites": [["Pb", "3a", 0, 0, 0], ["Sn", "3a", 0, 0, 0.172], ["Te", "3a", 0, 0, 0.5937], ["Te", "3a", 0, 0, 0.7713]], "relaxed_in": "r²SCAN+rVV10", "starting_structure": "a calculated one from the Alexandria database"}, "values": {"has_imaginary_modes": false, "highest_frequency_cm-1": 145, "optical_frequencies_at_gamma_cm-1": [46, 46, 72, 91, 91, 104, 105, 105, 138], "highest_longitudinal_frequency_at_gamma_cm-1": 143, "frequencies_at_zone_boundary_cm-1": {"q = (0, 0, 3/2)": [22, 22, 41, 41, 51, 60, 87, 87, 107, 107, 125, 145], "q = (0, 1/2, 1)": [34, 36, 51, 56, 61, 68, 83, 104, 104, 107, 111, 126], "q = (1/2, 0, 1/2)": [40, 43, 47, 49, 58, 71, 88, 95, 100, 104, 115, 128]}, "dispersion_cm-1": {"(ζ, 0, 0)": {"ζ = 0": [0, 0, 0, 46, 46, 72, 91, 104, 104, 105, 128, 138], "ζ = 3/8*": [35, 37, 48, 50, 59, 68, 86, 95, 103, 105, 117, 129], "ζ = 3/4": [34, 34, 42, 43, 61, 65, 89, 96, 102, 102, 120, 131], "ζ = 9/8*": [20, 27, 34, 46, 51, 70, 90, 94, 103, 104, 124, 137], "ζ = 3/2": [34, 36, 51, 56, 61, 68, 83, 104, 104, 107, 111, 126]}, "(ζ, ζ, 0)": {"ζ = 0": [0, 0, 0, 46, 46, 72, 91, 104, 104, 105, 128, 138], "ζ = 1/6*": [26, 40, 43, 51, 60, 63, 91, 98, 99, 103, 122, 127], "ζ = 1/4": [37, 45, 48, 56, 62, 67, 93, 96, 99, 108, 114, 120], "ζ = 1/3*": [43, 45, 50, 58, 64, 70, 89, 97, 104, 108, 111, 116], "ζ = 1/2": [34, 36, 51, 56, 61, 68, 83, 104, 104, 107, 111, 126]}, "(0, 0, ζ)": {"ζ = 0": [0, 0, 0, 46, 46, 82, 91, 91, 105, 105, 124, 143], "ζ = 3/8*": [7, 7, 15, 45, 45, 80, 91, 91, 106, 106, 125, 143], "ζ = 3/4*": [14, 14, 30, 44, 44, 75, 89, 89, 106, 106, 125, 144], "ζ = 9/8*": [19, 19, 42, 42, 43, 67, 87, 87, 106, 106, 125, 145], "ζ = 3/2": [22, 22, 41, 41, 51, 60, 87, 87, 107, 107, 125, 145]}}, "density_of_states": {"bin_width_cm-1": 10, "percent_of_modes": [0, 1, 3, 10, 14, 10, 11, 1, 4, 14, 15, 7, 7, 2, 0]}, "mean_frequency_cm-1": 78, "mean_frequency_by_element_cm-1": {"Pb": 59, "Sn": 82, "Te": 85}, "debye_temperature_of_the_mean_frequency_K": 149, "widest_gap_cm-1": 0, "zero_point_energy_meV_per_atom": 14.4, "vibrational_free_energy_meV_per_atom": {"50 K": 12, "100 K": 2, "200 K": -34, "298 K": -83, "600 K": -276, "1000 K": -592}, "vibrational_entropy_J_per_K_mol_atoms": {"50 K": 12.4, "100 K": 26.1, "200 K": 42.3, "298 K": 52.1, "600 K": 69.4, "1000 K": 82.1}, "isochoric_heat_capacity_J_per_K_mol_atoms": {"50 K": 16.6, "100 K": 22.2, "200 K": 24.2, "298 K": 24.6, "600 K": 24.9, "1000 K": 24.9}, "isochoric_specific_heat_at_298_K_J_per_g_K": 0.169, "mean_on_site_force_constant_N_per_m": {"Pb": 52, "Sn": 54, "Te": 60}, "rms_displacement_along_one_axis_at_298_K_Å": {"Pb": 0.136, "Sn": 0.134, "Te": 0.125}, "rms_displacement_along_one_axis_at_0_K_Å": {"Pb": 0.041, "Sn": 0.046, "Te": 0.043}, "rms_displacement_by_axis_at_298_K_Å": {"Pb": {"c": 0.14, "perpendicular to c": 0.133}, "Sn": {"c": 0.132, "perpendicular to c": 0.134}, "Te": {"c": 0.124, "perpendicular to c": 0.126}}}, "measured": ["Measured on Pb0.50Sn0.50Te (alloy, NaCl type, Fm-3m): Debye temperature 181.7 K (6.8e+19 carriers per cm³, from elastic constants).", "Measured on Pb0.5Sn0.5Te (alloy, cubic rocksalt, Fm-3m): highest zone-centre phonon 41.13 cm⁻¹ (300 K, inelastic neutron scattering).", "Measured on Pb0.5Sn0.5Te (alloy, cubic rocksalt, Fm-3m): highest zone-centre phonon 29.04 cm⁻¹ (5 K, inelastic neutron scattering)."], "ground_state": {"method": "r²SCAN+rVV10", "program": "dft", "energy_above_hull_meV_per_atom": 58, "magnetic_order": "none"}, "notes_on_the_results": {"notes": ["The zone's boundary is listed only where a wave doubles the cell. The softest mode there has 41% of its kinetic energy on Te, 37% on Pb and 22% on Sn, and moves the atoms mostly perpendicular to c.", "The spectrum has no gap wider than 6 cm⁻¹.", "The remaining notes are on the crystal's structure and ground state.", "Another structure of this formula, one from the Materials Project in space group R-3m, lies 53 meV per atom below the crystal."]}, "run_times": {"this_property": ["r²SCAN+rVV10 single point (4 atoms, 512 k-points): 22 s on 4 vCPUs (AMD EPYC).", "r²SCAN+rVV10 single point, 56 runs: from 11 s (4 atoms, 512 k-points) to 50 s (16 atoms, 128 k-points) on 16 vCPUs (AMD EPYC), summing to 29 min.", "r²SCAN DFPT permittivity and Born charges with their ground state (4 atoms, 196 k-points, 784-point k-mesh for the density and further k-points of its own for the field's response): 97 s on 4 vCPUs (AMD EPYC).", "phonopy, phonon spectrum and thermal properties from given force constants (4 atoms): 2 s on 4 vCPUs (Intel Xeon).", "phonopy, phonon density of states from given force constants (4 atoms): 1 s on 4 vCPUs (Intel Xeon).", "phonopy, phonon dispersion from given force constants (4 atoms): 1 s on 4 vCPUs (Intel Xeon).", "Together these used 7.8 vCPU-hours."]}}